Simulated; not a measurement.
{"formula": "Ba4TeS3", "space_group": "Cmmm", "property": "spin–orbit splittings at the band edges", "method": {"name": "r²SCAN with spin–orbit coupling", "program": "dft", "known_error": "In our tests on 11 semiconductors with no atom heavier than tellurium, r²SCAN's split-off energies were typically 5% under the measured ones (in Carrier and Wei, arXiv:cond-mat/0403409), while its gaps are usually too narrow, and its spin splittings have had only one test against measurement (Sakano et al., arXiv:1205.3005)."}, "notes": ["The bands, and so the gap, were made self-consistent with spin–orbit coupling, with no atom moved.", "The crystal has an inversion, which with time reversal keeps every level twofold, so no band's spins are split.", "The remaining notes are on the crystal's structure and ground state.", "The gap in r²SCAN+rVV10 is typically 20 to 30% too narrow, by our tests.", "With spin–orbit coupling a gap in r²SCAN+rVV10 is usually too narrow, so it needn't be nearer the real one than the gap without."], "caution": "Some of these results are doubtful; see the notes after them.", "values": {"r²SCAN_gap_without_the_coupling_eV": 2.12, "r²SCAN_gap_with_the_coupling_eV": 1.98, "valence_top_at": "Γ", "conduction_bottom_at": "Γ", "valence_spin_splitting_meV": 0, "valence_spin_splitting_coefficient_α_eV_Å": 0, "conduction_spin_splitting_meV": 0, "conduction_spin_splitting_coefficient_α_eV_Å": 0}, "structure": {"cell": {"a": 9.276, "b": 13.112, "c": 4.629}, "sites": [["Ba", "4g", 0.2345, 0, 0], ["Ba", "4j", 0, 0.2426, 0.5], ["Te", "2c", 0.5, 0, 0.5], ["S", "2d", 0, 0, 0.5], ["S", "4e", 0.25, 0.25, 0]], "relaxed_in": "r²SCAN+rVV10", "starting_structure": "a calculated one from the Alexandria database"}, "ground_state": {"method": "r²SCAN+rVV10", "program": "dft", "energy_above_hull_meV_per_atom": 41, "magnetic_order": "none"}, "notes_on_the_results": {"notes": ["Without the coupling, the valence edge at Γ has three levels within 175 meV. With it, the second pair of levels there lies 159 meV lower than the first, and the third 471 meV lower. The closest fit to one threefold level has a split-off energy of 370 meV. That doesn't count as a value, since without the coupling another level lies only 216 meV beyond them, and may be among those pairs.", "Without the coupling, the conduction edge isn't a threefold level that lies clear of the other bands, so it gets no split-off energy."]}, "run_times": {"this_property": ["r²SCAN single point, 2 runs (8 atoms): 6 s (32 k-points) and 12 s (128 k-points) on 4 vCPUs (AMD EPYC).", "r²SCAN single point with band energies, 2 runs (8 atoms, 32 k-points): 8 s (bands at 22 k-points) and 17 s (bands at 79 k-points) on 4 vCPUs (AMD EPYC).", "r²SCAN+SOC single point with band energies (8 atoms, 32 k-points, with a search for the band edges over many further k-points): 15 s on 16 vCPUs (AMD EPYC).", "Together these used 6.9 vCPU-minutes."]}}